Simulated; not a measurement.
{"formula": "Ca2TiO4", "space_group": "Pnma", "property": "point defect", "of": {"defect": "Al on Ti's site"}, "method": {"name": "HSE06 supercell at one k-point, with the atoms held where r²SCAN left them after a search in PBEsol, and corrected for its size", "program": "VASP 6.6.1, with our DFT code for the band gap and the permittivities, and pydefect 0.10.1 for the correction", "known_error": "Only two deep acceptors' levels were checked, which were 0.06 and 0.13 eV deeper than measured; it binds localised holes less deeply than our study in r²SCAN, by up to 2 eV in the widest gaps."}, "notes": ["Charges from +1 to −1 were calculated, in a supercell of 112 atoms whose images lie 12.7 Å apart. There, at one mean-value k-point, away from Γ, VASP relaxed nine defect structures with PBEsol, and then, with r²SCAN, the best at each charge that the defect held. A relaxation stops, often at its first step in the second functional, once it is predicted to gain under 4 meV more in the first or 8 meV in the second, and that gain is counted. One that runs out of steps may have up to 50 meV left. The size correction (after Kumagai and Oba) uses a static permittivity of 8.2 to 8.6 by axis.", "This Al has no valence electron left to give once the defect's charge is −1, so at +1 the further holes are on the host's atoms. Only the nearest neighbours are listed, so longer bonds may be left out.", "The remaining notes are on the crystal's structure and ground state.", "In a wide-gap oxide of Ti, V, Nb, Ta, Mo or W, the gap in r²SCAN is typically 0 to 15% below the measured edge of absorption, by our tests."], "caution": "Some of these results are doubtful; see the notes after them.", "structure": {"cell": {"a": 11.356, "b": 6.754, "c": 5.39}, "sites": [["Ca", "4a", 0, 0, 0], ["Ca", "4c", 0.2223, 0.25, 0.4929], ["Ti", "4c", 0.4038, 0.25, 0.9351], ["O", "4c", 0.0479, 0.25, 0.7152], ["O", "4c", 0.4071, 0.25, 0.2755], ["O", "8d", 0.1633, 0.5397, 0.2802]], "relaxed_in": "r²SCAN", "starting_structure": "a guess, made by putting other elements into another crystal's structure, and relaxing or resizing it with learned potentials"}, "values": {"host_band_gap_eV": 5.83, "stable_charges": [1, 0, -1], "further_charges_may_be_stable": true, "transition_levels": [{"charges": "+1/0", "above_valence_band_eV": 0.78, "below_conduction_band_eV": 5.05}, {"charges": "0/-1", "above_valence_band_eV": 1.32, "below_conduction_band_eV": 4.51}]}, "ground_state": {"method": "r²SCAN", "program": "our DFT code", "energy_above_hull_meV_per_atom": 0, "magnetic_order": "none"}, "notes_on_the_results": {"notes": ["VASP then ran HSE06 on three of the defect's structures and on the perfect cell, with the atoms held. Those are the states that were stable in r²SCAN or might become so, and the hybrid hasn't tested any other charge. The valence-band top is the perfect cell's highest level, moved by r²SCAN's step from its k-point to the true top, and the gap of 5.8 eV is HSE06's by our DFT code.", "As the Fermi level rises through the gap, the defect's charge goes from +1 to 0, then −1. (+1/0) lies 0.78 eV above the valence-band top and 5.05 eV below the conduction-band bottom. (0/−1) lies 1.32 eV above the valence-band top and 4.51 eV below the conduction-band bottom.", "Counting from the valence-band top, the study from r²SCAN's energies, in the same gap, has (0/−1) at 1.96 eV. That study's energy at a charge of 0 isn't plain r²SCAN's, whose self-interaction tends to spread a carrier. The trapped hole's energy is taken from its orbital, as calculated in the same structure without that carrier.", "At a charge of −1, it has 4 O at 1.76 to 1.80 Å, where Ti had 4 O at 1.82 Å. At a charge of 0, with one unpaired electron and 94% of the atoms' spin on two O, it has 4 O at 1.73 to 1.80 Å, where Ti had 4 O at 1.82 Å. At a charge of +1, it has 4 O at 1.68 to 1.81 Å, where Ti had 4 O at 1.82 Å, and lies 0.4 Å off the site, and two O have formed a bond of 1.58 Å.", "With self-interaction taken out, the study in r²SCAN traps a hole 1.96 eV from the valence-band top, at a charge of 0. Methods can differ by half an eV or more on such a carrier, even on one structure.", "No starting structure put a second hole into the first one's distortion, so a state with two may lie lower than any here, which would deepen its level or add one.", "In the study in r²SCAN, the last hole at a charge of +1 is bound hardly more deeply, if at all, than one that traps itself in the perfect crystal, which gains 0.49 eV with its self-interaction avoided. So it may belong or pass to the host, and that charge may not be stable. In such a compound of Ti, HSE06's gap may be too wide as well as too narrow, and the levels' depths err with it."]}, "run_times": {"this_property": ["Our DFT code, r²SCAN single point (28 atoms, 24 k-points): 15 s on 4 vCPUs (AMD EPYC).", "Our DFT code, HSE06 single point (28 atoms, 18 k-points): 84 s on 16 vCPUs (AMD EPYC).", "Our DFT code, r²SCAN single point with band energies (28 atoms, 64 k-points, bands at 4 k-points): 12 s on 16 vCPUs (AMD EPYC).", "Our DFT code, r²SCAN DFPT Γ-point phonons, permittivity and Born charges with their ground state (28 atoms, 24 k-points, further k-points of its own for the field's response): 58 s on 16 vCPUs (AMD EPYC).", "pydefect, finite-size charge corrections, 16 runs: 2 to 3 s each on 4 vCPUs, summing to 42 s.", "Its runs, timed or not, include those on the perfect crystal, and the semilocal search for the defect's structures."]}}